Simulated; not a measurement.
{"material": "R-3m PdCoO₂(0001) on Fd-3m LaPt₂(111)", "family": "joints between two conductors", "design": {"substrate": "LaPt2", "film": "PdCoO2", "fit": 1}, "method": "One abrupt interface between two stoichiometric slabs in vacuum, at 0 K, with the film strained to the substrate. Indices are on the axes of each space group's standard setting. Each crystal was relaxed beforehand in r²SCAN+rVV10 in VASP. The learned potential PET-MAD ranked its faces and endings, and with D3 chose the arrangement, and but for magnetic metals and some other magnets set the film's thinning and inner displacements and each slab's far face, which DFT holds as they are. r²SCAN+rVV10 in our DFT code (PAW, 480 eV, dipole correction) relaxed up to 6 Å on each side of the interface, and the same atoms of each slab alone, for up to three pairs of endings. The values are those of the pair with the highest work of separation less the cost of its two cuts, which is the potential's less what the bare slabs gain in DFT.", "check_against_measurements": {"summary": "The works were compared with published values for 30 pairs. The 6 pairs of solid elements, whose values rest on estimated surface energies, were 0.27 J/m² off (root mean square), but the 24 of a metal on a carbide, nitride or boride, mostly measured as liquid drops and then raised by 28% (the median by which the solid metals' calculated surface energies exceed their liquids' measured surface tensions), were 1.3 J/m² too high on average, and their differences hardly beat predicting none (1.15 against 1.26 J/m²). The work functions of 41 faces, nearly all of elements, were 0.31 eV off, and 0.11 eV too low on average. Works between other compounds, and the distance, are unchecked. About a fifth of the library was added after this comparison: most of its magnets, ordered alloys and semimetals, every crystal of over 24 atoms, and those with Pr, Nd or a noble gas.", "properties": {"work of separation": {"bar": "missed, with an error in a change of 1.18 J/m², against a bar of 0.45 and 1.44 for predicting no change", "least_change_taken_as_resolved": "1.45 J/m²"}, "contact potential": {"bar": "missed, with an error in a change of 0.41 eV, against a bar of 0.30 and 0.82 for predicting no change", "least_change_taken_as_resolved": "0.45 eV"}}}, "warnings": ["Nothing tests how far the two crystals would react in time, or whether this interface could be grown. Other faces, endings or oxygen contents can give very different values."], "substrate": {"formula": "LaPt2", "space_group": "Fd-3m", "lattice_lengths_A": [7.801, 7.801, 7.801], "face": "(111)", "cells_in_the_ending": 1, "outer_planes_before_relaxing": "La, Pt at 0.6 Å, La at 1.1 Å, Pt₃ at 2.8 Å", "on_the_relaxed_bare_face": "each element's outermost atom lies at a depth of 0.0 Å for La and 0.5 Å for Pt", "bare_work_function_eV": 3.43}, "film": {"formula": "PdCoO2", "space_group": "R-3m", "lattice_lengths_A": [2.817, 2.817, 17.74], "face": "(0001)", "cells_in_the_ending": 1, "outer_planes_before_relaxing": "O, Co at 1.0 Å, O at 1.9 Å", "on_the_relaxed_bare_face": "each element's outermost atom lies at a depth of 0.0 Å for O, 0.9 Å for Co and 3.9 Å for Pd", "note": "The lattice lengths are the unstrained crystal's, and the bare levels the strained film's.", "bare_work_function_eV": 7.89}, "fit": "4 cells of PdCoO₂(0001) on 1 of LaPt₂(111), with [11-20] along [10-1], in 26.3 Å² and 50 atoms; the film is strained by −2.1% and −2.1% in the plane and +1.0% along its normal", "values": {"work_of_separation_J_per_m2": 4.71, "shortest_distance_across_A": 2.15, "contact_potential_eV": 4.46}, "standard_errors": {}, "definitions": {"work_of_separation_J_per_m2": "The energy to part the interface into two relaxed slabs, with the film still strained.", "shortest_distance_across_A": "The shortest distance between an atom of the substrate and one of the film.", "contact_potential_eV": "The film's work function less the substrate's, on the bare faces that join."}, "search": ["the learned potential PET-MAD, with D3's dispersion, relaxed 96 placings of 6 pairs of endings, and has a work of separation of 4.71 J/m² for this one", "LaPt₂ ends, before relaxing and in one cell of its face, in La, Pt at 0.6 Å, La at 1.1 Å, Pt₃ at 2.8 Å", "PdCoO₂ ends, before relaxing and in one cell of its face, in O, Co at 1.0 Å, O at 1.9 Å"], "other_endings": ["in the same DFT with LaPt₂ ending in Pt, La at 0.6 Å, Pt₃ at 2.3 Å, which ranks 0.27 J/m² behind: contact potential +3.98 eV and work of separation 4.34 J/m², with a bare work function of 3.91 eV for LaPt₂ and O–Pt nearest across (its joined cell's furthest atom, of La, moved 0.53 Å)", "in the same DFT with PdCoO₂ ending in Pd, O at 2.0 Å, Co at 3.0 Å, which ranks 0.27 J/m² behind: contact potential +1.24 eV and work of separation 4.41 J/m², with a bare work function of 4.68 eV for PdCoO₂ and Pd–La nearest across (its joined cell's furthest atom, of Pd, moved 0.35 Å)"], "bonding": "shortest distance across 2.15 Å (O–Pt, the film's atom first); contacts within 1.17 times their covalent radii and 0.7 Å of both atoms' shortest: O–Pt 3.8 per nm² at 2.15 Å, O–La 22.8 per nm² at 2.39–2.63 Å, Co–La 3.8 per nm² at 3.20 Å", "structure": {"cell_A": [[5.516, 0.0, 0.0], [-2.758, 4.777, 0.0], [0.0, 0.0, 38.4]], "symbols": "Pt Pt Pt La Pt La Pt Pt Pt La Pt La Pt Pt Pt La Pt La Pd O Co O Pd O Co O Pd O Co O Pd O Co O Pd O Co O Pd O Co O Pd O Co O Pd O Co O", "substrate_atoms": 18, "positions_from_the_learned_potential_A": [[4.16, 0.79, 7.63], [1.36, 0.79, 7.63], [2.76, 3.22, 7.63], [-0.0, 3.19, 8.68], [2.76, 1.59, 9.81], [5.51, 0.0, 10.29], [1.38, 2.39, 12.01], [-1.38, 2.39, 12.01], [2.76, 0.0, 12.01], [0.0, 0.0, 13.69], [-0.0, 3.18, 14.22], [2.76, 1.59, 14.93], [-1.39, 3.98, 16.46], [1.39, 3.99, 16.44], [0.01, 1.58, 16.44], [2.76, 1.59, 18.67], [5.51, 0.01, 18.65], [0.0, 3.18, 19.02], [-1.37, 3.99, 30.77], [-1.39, 3.97, 28.69], [1.37, 2.38, 27.73], [2.75, 3.18, 26.74], [2.75, 3.18, 24.76], [2.75, 3.19, 22.75], [1.38, 3.99, 21.78], [1.41, 2.37, 20.71], [1.39, 3.99, 30.77], [1.37, 3.97, 28.69], [4.13, 2.38, 27.73], [-0.01, 3.18, 26.74], [-0.01, 3.18, 24.75], [-0.0, 3.19, 22.74], [-1.39, 3.99, 21.78], [4.1, 2.37, 20.71], [0.01, 1.6, 30.77], [-0.01, 1.59, 28.69], [-0.01, 4.77, 27.73], [4.13, 0.79, 26.74], [4.13, 0.79, 24.76], [4.13, 0.8, 22.75], [2.75, 1.59, 21.81], [2.75, 0.03, 20.71], [2.76, 1.6, 30.77], [2.75, 1.59, 28.69], [2.75, 4.77, 27.73], [1.37, 0.79, 26.74], [1.37, 0.79, 24.76], [1.37, 0.8, 22.75], [-0.0, 1.58, 21.78], [5.51, 0.0, 20.75]], "relaxed_positions_A": [[4.16, 0.79, 7.63], [1.36, 0.79, 7.63], [2.76, 3.22, 7.63], [-0.0, 3.19, 8.68], [2.76, 1.59, 9.81], [5.51, 0.0, 10.29], [1.38, 2.39, 12.01], [-1.38, 2.39, 12.01], [2.76, 0.0, 12.01], [0.0, 0.0, 13.69], [-0.0, 3.19, 14.21], [2.76, 1.59, 14.92], [-1.38, 3.98, 16.45], [1.39, 3.98, 16.44], [0.01, 1.58, 16.43], [2.76, 1.59, 18.66], [5.51, 0.0, 18.65], [0.01, 3.18, 19.03], [-1.37, 3.99, 30.84], [-1.38, 3.98, 28.76], [1.37, 2.39, 27.79], [2.75, 3.18, 26.81], [2.76, 3.19, 24.82], [2.76, 3.19, 22.81], [1.39, 3.98, 21.83], [1.41, 2.37, 20.78], [1.39, 3.99, 30.84], [1.37, 3.98, 28.76], [4.13, 2.39, 27.79], [-0.01, 3.18, 26.81], [-0.0, 3.18, 24.81], [-0.0, 3.18, 22.8], [-1.39, 3.98, 21.82], [4.1, 2.37, 20.78], [0.01, 1.6, 30.84], [-0.0, 1.59, 28.76], [-0.01, 4.78, 27.79], [4.13, 0.8, 26.81], [4.14, 0.79, 24.82], [4.14, 0.79, 22.81], [2.76, 1.59, 21.86], [2.76, 0.04, 20.78], [2.77, 1.6, 30.84], [2.75, 1.59, 28.76], [2.75, 4.78, 27.79], [1.37, 0.8, 26.81], [1.37, 0.79, 24.82], [1.37, 0.79, 22.81], [-0.0, 1.58, 21.83], [5.51, -0.0, 20.8]], "largest_force_eV_per_A": 0.032}, "run_times": ["structure search with the learned potential PET-MAD and D3 (50 atoms): 146 s on 16 vCPUs (AMD EPYC).", "r²SCAN+rVV10 relaxation of a slab in our DFT code, 5 runs (18 to 50 atoms): 23 to 180 s each on 16 vCPUs (AMD EPYC).", "r²SCAN+rVV10 single point of a slab in our DFT code, 5 runs (18 to 50 atoms): 26 to 215 s each on 16 vCPUs (AMD EPYC, Intel Xeon).", "r²SCAN+rVV10 relaxation of a slab in our DFT code, 2 runs (18 to 50 atoms): 133 to 711 s each on 16 vCPUs (AMD EPYC, Intel Xeon).", "r²SCAN+rVV10 single point of a slab in our DFT code, 2 runs (18 to 50 atoms): 97 to 398 s each on 16 vCPUs (AMD EPYC)."]}